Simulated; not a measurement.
{"material": "amorphous As₂₆In₁₇Se₅₇", "nominal_atomic_percent": {"As": 26.0, "In": 17.0, "Se": 57.0}, "how_its_cells_were_made": "A learned potential (a NEP) cooled 6 melts of about 100 atoms (starting temperature 1200 K) at 0.7 K/ps, under 0.3 GPa, and another, PET-MAD, annealed them. VASP, in r²SCAN+rVV10 without spin, then relaxed each glass's atoms and volume at 0 K. The melts were cooled under a load, which was chosen to bring six trial glasses near their measured densities. So fast a quench leaves more disorder than a real glass has, and the composition may really crystallise or unmix.", "cells": 6, "density": {"method": "The volume that VASP's r²SCAN+rVV10 gave after the learned potential's quench.", "known_error": "It was about 4% under the measured density in 32 chalcogenide glasses and films.", "g_per_cm3": 4.97}, "thermal_conductivity": {"method": "Calculated by the harmonic theory of Allen and Feldman, in r²SCAN+rVV10 without spin, by our plane-wave PAW DFT code. That relaxed each cell's atoms again at its volume, to 0.003 eV/Å, and found its force constants by perturbation theory, at 300 eV and Γ. They were interpolated to 4×4×4 wavevectors, with the long-ranged forces of the Born charges. A mode's diffusivity sums its couplings to the others by the heat flux, and we gave that sum's delta function a Gaussian's standard deviation of 0.38 to 0.42 meV, which is four spacings of the lower half of the modes. The modes have Bose–Einstein statistics, and the structure is frozen at every temperature. Anharmonicity, the long free paths of sound waves, any electrons' heat and a film's interfaces are left out.", "known_error": "It usually reads low, and it failed its check on changes. For about 35 chalcogenide glasses and films at room temperature, it gave a median of about 0.75 of the measured value, and 0.6 to 1.15 for eight in ten. Most bulk selenides read about 0.7, as did Ge₂Sb₂Te₅, the best-measured film, while one laboratory's films and two Te-rich glasses mostly read high. It followed the changes among bulk Ge–Ga–Se glasses, but among like tellurides it did worse than assuming none. Other temperatures are unchecked, and many such glasses soften or crystallise below 600 K.", "numerical_tests": "In tests on about ten chalcogenide cells, another k-point moved the value at 300 K by up to 4%, and the recommended 500 eV by about 1% at most. Leaving out the Born charges' forces lowered it by 2 to 6%. VASP's force constants, with our own sum, gave 7% more in one cell. Twice the atoms moved GeSe₂'s by −1 ± 3%.", "at_300_k_w_per_m_k": 0.174, "its_standard_error_over_the_cells": 0.004, "by_cell_at_300_k_w_per_m_k": {"1": 0.188, "2": 0.171, "3": 0.174, "4": 0.167, "5": 0.163, "6": 0.181}, "thermal_diffusivity_at_300_k_mm2_per_s": 0.123, "by_temperature_w_per_m_k": {"100 K": 0.154, "150 K": 0.166, "200 K": 0.17, "250 K": 0.173, "300 K": 0.174, "400 K": 0.175, "500 K": 0.176, "600 K": 0.176}}, "minimum_thermal_conductivity": {"method": "Cahill and Pohl's formula, for comparison, with the speeds of sound from Voigt's averages of VASP's r²SCAN+rVV10 elastic constants. For those a learned potential proposed how the ions follow a strain.", "known_error": "It reads high. For about 35 chalcogenides, the value at 300 K was a median 1.3 times the measured one, and 1.1 to 2.1 for eight in ten. Such cells' Young's moduli average about 14% under the measured ones, so the speeds are probably a little low.", "longitudinal_and_transverse_speeds_km_per_s": [2.49, 1.33], "at_300_k_w_per_m_k": 0.3, "at_high_temperature_w_per_m_k": 0.31}, "thermodynamics": {"method": "Our harmonic sums over the same r²SCAN+rVV10 modes of our DFT code, at constant volume.", "known_error": "They weren't checked against measurements. They leave out anharmonicity, expansion, the glass transition and the configurational entropy.", "heat_capacity_j_per_g_k": {"100 K": 0.214, "150 K": 0.252, "200 K": 0.27, "250 K": 0.279, "300 K": 0.284, "400 K": 0.29, "500 K": 0.292, "600 K": 0.294}, "vibrational_entropy_at_300_k_j_per_k_and_mole_of_atoms": 41.7, "zero_point_energy_mev_per_atom": 24.9}, "vibrations": {"method": "Our sums over the same harmonic r²SCAN+rVV10 modes and Allen–Feldman diffusivities of our DFT code, with the cells pooled. A participation ratio is 1 where all atoms share a mode's energy equally.", "known_error": "They weren't checked against measurements. In four cells of various glasses, VASP's wavenumbers agreed within about 5 cm⁻¹ (root mean square). So small a cell describes the lowest band poorly, and overstates a localised mode's participation ratio.", "columns": ["per cent of the modes", "their mean diffusivity in mm²/s", "per cent of the conductivity at 300 K", "their mean participation ratio at Γ", "per cent of the infrared intensity at Γ, by the Born charges of every cell"], "by_wavenumber_per_cm": {"0 to 20": [1.8, 0.538, 8.3, 0.32, 0.5], "20 to 40": [7.9, 0.309, 20.5, 0.47, 1.9], "40 to 60": [11.0, 0.22, 20.3, 0.47, 3.3], "60 to 80": [10.9, 0.171, 15.6, 0.47, 4.1], "80 to 100": [9.8, 0.131, 10.7, 0.44, 5.5], "100 to 120": [8.0, 0.1, 6.6, 0.38, 4.9], "120 to 140": [6.3, 0.071, 3.6, 0.29, 7.0], "140 to 160": [6.0, 0.05, 2.4, 0.2, 10.4], "160 to 180": [6.8, 0.052, 2.9, 0.21, 13.3], "180 to 200": [6.1, 0.047, 2.3, 0.18, 14.6], "200 to 220": [6.9, 0.052, 2.8, 0.2, 14.7], "220 to 240": [7.5, 0.038, 2.2, 0.18, 9.2], "240 to 260": [6.7, 0.025, 1.3, 0.14, 6.3], "260 to 280": [4.1, 0.013, 0.4, 0.08, 3.7], "280 to 300": [0.3, 0.004, 0.0, 0.02, 0.6]}}, "dielectric_response": {"method": "Perturbation theory in r²SCAN+rVV10 by our DFT code, on one shifted k-point, with the ions' part from the harmonic modes at Γ. One soft mode can dominate that part in a cell, so these are medians over every cell.", "known_error": "These weren't checked against measurements, and defect levels in a quenched cell's gap can inflate them. In 99 chalcogenide cells the electronic constant was a median 6% above that of a method in VASP, and the static one 9%. In cells 1 and 6, the program warned that the k-points may be too few for this response.", "electronic_dielectric_constant": 8.9, "static_dielectric_constant": 19.7, "mean_born_charges_e": {"As": 1.59, "In": 3.18, "Se": -1.68}}, "run_times": ["r²SCAN+rVV10 relaxation, perturbation theory with a field and Allen–Feldman sums in our DFT code, 6 runs (98 to 102 atoms): 882 to 1,130 s each on 16 vCPUs (AMD EPYC)."]}